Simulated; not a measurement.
{"formula": "GdCu4Au", "space_group": "F-43m", "property": "magnetic moments under pressure", "method": {"name": "r²SCAN, from cells of slightly less and more volume with the shape and atoms relaxed, at 0 K", "program": "dft", "known_error": "In our tests of r²SCAN on three strongly magnetic metals, the net moment's fall with pressure was within 12% of the measured one in two of them, but three times too small in YFe₂, and in 29 crystals whose d ln m/d ln V was 1 or more, another meta-GGA found no magnetic order in half, and typically differed by a factor of two in the rest."}, "notes": ["The values leave out spin–orbit coupling.", "The remaining notes are on the crystal's structure and ground state.", "r²SCAN can choose the wrong magnetic order in a metal."], "caution": "The crystal's structure or ground state is in some doubt; see the notes after the results.", "structure": {"cell": {"a": 7.096}, "sites": [["Gd", "4a", 0, 0, 0], ["Cu", "16e", 0.6239, 0.6239, 0.6239], ["Au", "4c", 0.25, 0.25, 0.25]], "relaxed_in": "r²SCAN", "starting_structure": "a calculated one from the Materials Project"}, "values": {"log_moment_slope_with_log_volume": 0.11, "hydrostatic_bulk_modulus_GPa": 128}, "ground_state": {"method": "r²SCAN", "program": "dft", "energy_above_hull_meV_per_atom": 0, "magnetic_order": "ferromagnetic", "kind_of_order_is_decided_in_this_method": false}, "notes_on_the_results": {"notes": ["With 2% less and more volume (steps of 0.02 in ln V), and the shape and atoms relaxed, in the same magnetic order, the pressure changes by +2.69 and −2.43 GPa, which is a bulk modulus of 128 GPa.", "The integral of the spin density's size, which is 1.23 μB per atom, changes by −0.23% when squeezed and by +0.22% when stretched, so d ln m/d ln V is 0.11. The net moment changes by −0.017 and +0.016 μB per formula unit.", "The remaining notes are on the crystal's structure and ground state.", "The magnetic order is undecided, since the lowest states are too close to rank with confidence.", "A further run with spin–orbit coupling ended with markedly other moments than the ground state's, which may or may not be the coupling's doing."]}, "run_times": {"this_property": ["r²SCAN relaxation in a fixed cell, 3 runs (6 atoms, 1,024 k-points, spin-polarised): from 13 s (1 step) to 15 s (3 steps) on 16 vCPUs (AMD EPYC), summing to 42 s."]}}